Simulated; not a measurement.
{"formula": "Ni4PtZn5", "space_group": "P4/mmm", "property": "relaxed structure and formation energy", "method": {"name": "r²SCAN", "program": "dft", "known_error": "On alloys and other crystals with few anions or none in our tests, it missed measured formation enthalpies by 0.05 eV per atom and volumes by 1.5% on average. Its competing phases and elements may have used any of our builds. Put on one zero, their energies agreed within 0.13 meV per atom in nine of ten, but about one magnetic run in fifty ended in another state."}, "notes": ["A learned potential took the relaxation's first steps, and DFT finished it. No distortion of lower symmetry was looked for, except any that an order of spins or orbitals brings, so the crystal may be unstable against one.", "The values with spin–orbit coupling rest on a further run, with no atom moved. All the others leave it out.", "The hull is built from a list of measured and predicted phases of these elements, in the same method. Most of those were relaxed by a learned potential and then loosely by DFT, which in a few left the potential's cell as it was.", "In our tests the cohesive energies of 22 transition metals missed by 0.4 eV per atom on average, and a compound carries its elements' errors in proportion.", "The states at the Fermi level are averaged over about 0.1 eV.", "A label such as Ni1 counts that element's sites, in the structure's order.", "The formation energy is relative to ferromagnetic fcc Ni, fcc Pt and hcp Zn.", "Our list of phases has no other structure of this formula, so none was compared."], "structure": {"cell": {"a": 2.76, "c": 15.902}, "sites": [["Ni", "2g", 0, 0, 0.212], ["Ni", "2g", 0, 0, 0.404], ["Pt", "1a", 0, 0, 0], ["Zn", "1d", 0.5, 0.5, 0.5], ["Zn", "2h", 0.5, 0.5, 0.1137], ["Zn", "2h", 0.5, 0.5, 0.3076]], "relaxed_in": "r²SCAN", "before_relaxation": {"source": "a calculated one from the Alexandria database", "space_group": "P4/mmm", "cell": {"a": 2.782, "c": 16.366}, "sites": [["Ni", "2g", 0, 0, 0.2108], ["Ni", "2g", 0, 0, 0.4036], ["Pt", "1a", 0, 0, 0], ["Zn", "1d", 0.5, 0.5, 0.5], ["Zn", "2h", 0.5, 0.5, 0.1125], ["Zn", "2h", 0.5, 0.5, 0.3071]]}}, "values": {"formation_energy_eV_per_atom": -0.316, "energy_above_hull_meV_per_atom": 17, "cohesive_energy_eV_per_atom": 3.48, "band_gap_eV": 0.0, "states_at_fermi_level_per_eV_per_atom": 0.28, "unenhanced_sommerfeld_coefficient_mJ_per_K2_per_mol_of_atoms": 0.66, "density_g_per_cm3": 10.38, "volume_Å3_per_atom": 12.11, "magnetic_order": "none", "formation_energy_with_spin_orbit_eV_per_atom": -0.311, "band_gap_with_spin_orbit_eV": 0.0, "states_at_fermi_level_with_spin_orbit_per_eV_per_atom": 0.28, "dimensions_of_bonding": 3, "is_polar": false, "nearest_neighbours_Å": {"Ni–Zn": 2.47, "Pt–Zn": 2.66}, "neighbours": {"Ni1": "8 Zn (4 at 2.47 and 4 at 2.50 Å) and 4 Ni at 2.76 Å", "Ni2": "8 Zn at 2.48 Å and 4 Ni at 2.76 Å", "Pt": "8 Zn at 2.66 Å and 4 Pt at 2.76 Å [cuboctahedron]", "Zn1": "8 Ni at 2.48 Å and 4 Zn at 2.76 Å", "Zn2": "4 Ni at 2.50 Å, 4 Pt at 2.66 Å and 4 Zn at 2.76 Å", "Zn3": "8 Ni (4 at 2.47 and 4 at 2.48 Å) and 4 Zn at 2.76 Å"}, "shortest_distances_of_other_pairs_Å": {"Ni–Pt": 3.37}, "lowest_mixture_of_other_formulas": [{"formula": "NiZn", "space_group": "P4/mmm", "share_of_atoms": 0.6, "formation_energy_eV_per_atom": -0.254, "structure_is_from": "the Materials Project"}, {"formula": "NiPtZn2", "space_group": "I4/mmm", "share_of_atoms": 0.4, "formation_energy_eV_per_atom": -0.454, "structure_is_from": "OQMD"}], "energy_above_that_mixture_meV_per_atom": 17}, "notes_on_the_results": {"notes": ["The relaxed crystal is itself among the listed phases, one from Alexandria.", "No lower state came from starting with parallel spins."]}, "run_times": {"relaxation_and_ground_state": ["The learned potential PET-OMat, first guess at the structure, which DFT may not use (10 atoms): 8 s on 4 vCPUs (Intel Xeon).", "r²SCAN single point, 5 runs (10 atoms): from 10 s (324 k-points, light settings) to 20 s (784 k-points) on 4 vCPUs (AMD EPYC), summing to 79 s.", "r²SCAN relaxation (10 atoms, 507 k-points, 6 steps): 9 s on 16 vCPUs (AMD EPYC).", "r²SCAN single point with band energies (10 atoms, 392 k-points, bands at 198 k-points): 11 s on 16 vCPUs (AMD EPYC).", "r²SCAN single point with density of states (10 atoms, 162 k-points, 1,296-point k-mesh for the density of states): 25 s on 4 vCPUs (AMD EPYC).", "r²SCAN+SOC single point with density of states (10 atoms, 162 k-points, 1,296-point k-mesh for the density of states): 26 s on 16 vCPUs (AMD EPYC).", "Together these used 20 vCPU-minutes."]}}